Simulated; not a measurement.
{"formula": "YInSe3", "space_group": "P3m1", "property": "refractive index and optical absorption", "method": {"name": "r²SCAN+rVV10 by independent particles, moved to HSE06's gap, without excitons, local fields, phonons or spin–orbit coupling", "program": "dft", "known_error": "In our tests on 54 crystals with direct gaps over 1.2 eV, it missed the refractive index measured below the gap by 3% on average, while Abbe numbers were about a quarter too high, and absorption near the edge was often only half the measured."}, "notes": ["Local fields would lower the index and the absorption most for light polarised perpendicular to its layers. In our tests on four layered semiconductors, that index less the one within the layers was 0.2 to 0.6 too high, so a large birefringence may be half the real one, and a small one many times too small or of the wrong sign.", "The onsets share the error of HSE06's gap. In our tests on 150 semiconductors to which it gave 1 to 4 eV, HSE06 missed the measured gap by 0.3 eV on average, and was up to about 1 eV too narrow in ionic ones."], "caution": "Some of these results are doubtful; see the notes after them.", "values": {"refractive_index_at_long_wavelengths": 2.62, "electronic_permittivity": 6.87, "refractive_index_at_589_nm": 2.87, "refractive_index_at_589_nm_by_polarisation": {"across c": 2.82, "along c": 2.97}, "birefringence_at_long_wavelengths": 0.098, "birefringence_at_589_nm": 0.156, "abbe_number": null, "onset_of_direct_absorption_at_1_per_μm_eV": 1.61, "onset_above_band_gap_eV": 0.16, "onset_of_direct_absorption_at_10_per_μm_eV": 2.97, "direct_absorption_at_589_nm_per_μm": 3.0, "efficiency_of_an_ideal_solar_cell_0.5_μm_thick_by_direct_absorption_percent": 26.9}, "structure": {"cell": {"a": 4.145, "c": 9.659}, "sites": [["Y", "1a", 0, 0, 0], ["In", "1b", "1/3", "2/3", 0.4369], ["Se", "1a", 0, 0, 0.5527], ["Se", "1b", "1/3", "2/3", 0.1744], ["Se", "1c", "2/3", "1/3", 0.8544]], "relaxed_in": "r²SCAN+rVV10", "starting_structure": "a calculated one from the Alexandria database"}, "ground_state": {"method": "r²SCAN+rVV10", "program": "dft", "energy_above_hull_meV_per_atom": 29, "magnetic_order": "none"}, "notes_on_the_results": {"notes": ["Every transition is moved up by 0.43 eV, which makes the least direct gap 1.45 eV, as in HSE06. That is also its band gap.", "The transition across r²SCAN+rVV10's least direct gap, at Γ, is weak: its Kane energy 2|p|²/m is 0.83 eV, as a mean over polarisations (1.2 across c and 0.00 along c). That is summed over the 2 transitions within about 0.03 eV of the lowest. The first transition at that point whose mean Kane energy is 1 eV or more lies 0.14 eV higher.", "The polarisations' onsets lie close together: their spread, from where one reaches 1 per μm to where all do, is 0.06 eV.", "Up to 8 eV, the mean ε₂, smoothed by 0.1 eV, has peaks of 8.2 at 4.1 eV, 9.6 at 4.9 eV and 9.1 at 6.1 eV.", "Light of 589 nm lies above the direct gap, so the index there is the real part of a complex one, which we haven't tested and which can change fast with the wavelength. The mean index rises by 0.1653 from 656 to 486 nm, for an Abbe number of 11.3, which doesn't count, since the crystal absorbs at or near those wavelengths.", "Sunlight (AM1.5G) offers 30.9 mA/cm² above the band gap of 1.45 eV, of which a film 500 nm thick on a mirror, with no reflection at its front, absorbs 25.5. With only the radiative loss of a perfect absorber with that gap, a film's efficiency would be 26.9%.", "Spin–orbit coupling, which is left out, narrows the least direct gap by 0.15 eV, and may move the onsets by as much.", "The remaining notes are on the crystal's structure and ground state.", "At its size, the gap in r²SCAN+rVV10 is typically 20 to 40% too narrow, by our tests, and can be under half the real one."]}, "run_times": {"this_property": ["HSE06 single point with band energies (5 atoms, 144 k-points, bands at 1 k-point): 37 s on 16 vCPUs (AMD EPYC).", "r²SCAN+rVV10 single point with independent-particle optics, 2 runs (5 atoms, 144 k-points): 16 s (1 k-point for the optics, 14 empty bands) and 8.6 min (32 empty bands, k·p interpolation between the k-points) on 4 vCPUs (AMD EPYC).", "Together these used 45 vCPU-minutes."]}}